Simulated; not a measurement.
{"formula": "Pd2Pt9Ag", "space_group": "P4/mmm", "property": "orbital make-up of the electronic states", "method": {"name": "r²SCAN, with Löwdin's projections of the states", "program": "our DFT code", "known_error": "In our tests on 61 crystals, our DFT code and VASP agreed within 0.05 eV on a centre and 1 point on a share nine times in ten, but another choice of orbitals often changes a share by 10 to 60% of itself, and typically moves a centre by 0.1 eV, or by 0.3 for an early metal's d and 0.7 for a metal's p."}, "notes": ["Our DFT code projects the states on free atoms' orbitals, made orthogonal by Löwdin's method, and our own script averages over energy, so counts and shares are approximate.", "A shell's centre is the mean energy of the middle 80% of its filled states, over all its element's atoms, and its marks are the means around their 10% and 90% points. Its count includes its share of the bonds, so a formally empty shell has one too.", "Energies are from the Fermi level, and states are counted down to −12 eV. A shell may have gaps between its marks, so its centre is a mean and needn't be a level. Weight in a distant band can pull a mark far out, and the centre too.", "Densities of states are of both spins, and are converged to about 5%, except beside narrow peaks and in dips. Those at the Fermi level are averaged over about 0.1 eV, so beside a steep edge they take in its tail.", "The rest of the states lies in shells that aren't named, such as most elements' outer s, or in no orbital, as between the atoms. Most metals' empty p shells aren't projected on, so their neighbours' counts and shares take in part of that weight.", "These states are calculated without spin–orbit coupling, which would split Pt 5d."], "caution": "The crystal's structure or ground state is in some doubt; see the notes after the results.", "values": {"filled_shells": {"Pd 4d": {"electrons_per_atom": 9.2, "centre_eV": -2.82, "lower_mark_eV": -5.5, "upper_mark_eV": -0.5}, "Pt 5d": {"electrons_per_atom": 8.9, "centre_eV": -3.19, "lower_mark_eV": -5.8, "upper_mark_eV": -0.6}, "Ag 4d": {"electrons_per_atom": 9.8, "centre_eV": -4.39, "lower_mark_eV": -6.1, "upper_mark_eV": -1.8}}, "states_at_the_fermi_level_per_eV_per_atom": 1.41, "mean_states_per_eV_per_atom_in_ranges_from_the_fermi_level": {"−1.5 to 0 eV": 1.39, "−0.3 to 0 eV": 1.51, "0 to 0.3 eV": 1.14, "0 to 1.5 eV": 0.52}, "shares_at_the_fermi_level_percent": {"Pt 5d": 74, "Pd 4d": 19, "Ag 4d": 1, "the rest": 6}, "states_at_the_fermi_level_per_eV_per_atom_of_its_element": {"Pd 4d": 1.64, "Pt 5d": 1.4, "Ag 4d": 0.17}}, "structure": {"cell": {"a": 3.936, "c": 11.862}, "sites": [["Pd", "2g", 0, 0, 0.3354], ["Pt", "1c", 0.5, 0.5, 0], ["Pt", "2e", 0, 0.5, 0.5], ["Pt", "2h", 0.5, 0.5, 0.3339], ["Pt", "4i", 0, 0.5, 0.1691], ["Ag", "1a", 0, 0, 0]], "relaxed_in": "r²SCAN", "starting_structure": "a calculated one from the Alexandria database"}, "ground_state": {"method": "r²SCAN", "program": "our DFT code", "energy_above_hull_meV_per_atom": 17, "magnetic_order": "ferromagnetic", "kind_of_order_is_decided_in_this_method": false}, "notes_on_the_results": {"notes": ["Within 1.5 eV of the Fermi level the density of states, per eV and atom and averaged over about 0.1 eV, is highest (1.57) at −0.60 eV. Within 1.5 eV of the Fermi level it is lowest (0.27) at +1.25 eV.", "The remaining notes are on the crystal's structure and ground state.", "The magnetic order is undecided, since the lowest states are too close to rank with confidence. DFT often gives a metal weak moments that the real one lacks, so this one's may not be real.", "The moments vanish in a run with spin–orbit coupling, so the magnetic order that is given may exist only without it."]}, "run_times": {"this_property": ["Our DFT code, r²SCAN single point with density of states, 2 runs (12 atoms, 1,734-point k-mesh for the density of states, spin-polarised): 1.7 min (243 k-points) and 1.9 min (980 k-points) on 16 vCPUs (Intel Xeon)."]}}